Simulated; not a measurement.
{"formula": "Ag2GaBO4", "space_group": "I-4", "property": "effective masses", "method": {"name": "r²SCAN without spin–orbit coupling or phonons, as the bare bands' conductivity masses, averaged over each edge's carriers at 300 K", "program": "The DFT code and BoltzTraP2 26.3.1"}, "notes": ["A carrier's mass is the harmonic mean over directions.", "The distance to the next band is the least at one k-point, among the states within 0.1 eV of the edge.", "Coordinates of k are in the reciprocal axes of the conventional cell.", "The remaining notes are on the crystal's structure and ground state.", "r²SCAN puts Cu's and Ag's filled d levels too high, so such a compound's gap is typically 0.8 to 1.5 eV too narrow, and can close."], "caution": "Some of these results are doubtful; see the notes after them.", "values": {"electron_mass_mₑ": 0.33, "electron_masses_by_direction_mₑ": {"in the ab plane": 0.32, "along c": 0.35}, "electron_density_of_states_mass_mₑ": 0.32, "effective_density_of_conduction_states_at_300_K_per_cm3": 4.5e+18, "conduction_bottom_at": "Γ", "distance_to_the_next_conduction_band_eV": "over 5", "hole_mass_mₑ": 4.2, "hole_masses_by_direction_mₑ": {"in the ab plane": 3.6, "along c": 6.2}, "hole_density_of_states_mass_mₑ": 12, "effective_density_of_valence_states_at_300_K_per_cm3": 1.1e+21, "valence_top_at": "near k = (0.25, 0.66, 0)", "distance_to_the_next_valence_band_eV": 0.15}, "structure": {"cell": {"a": 4.894, "c": 7.507}, "sites": [["Ag", "2a", 0, 0, 0], ["Ag", "2c", 0, 0.5, 0.25], ["Ga", "2b", 0, 0, 0.5], ["B", "2d", 0, 0.5, 0.75], ["O", "8g", 0.1277, 0.2842, 0.6385]], "relaxed_in": "r²SCAN", "starting_structure": "a calculated one from the Alexandria database"}, "ground_state": {"method": "r²SCAN", "program": "dft", "energy_above_hull_meV_per_atom": 77, "magnetic_order": "none"}, "notes_on_the_results": {"notes": ["Electrons, whose edge lies at Γ: 0.32 mₑ in the ab plane and 0.35 along c, with a harmonic mean of 0.33. Their density-of-states mass, with all bands and valleys, is 0.32 mₑ. At the edge's own wavevector, the next band lies 5.24 eV higher. Among the states within 0.1 eV of the edge, that vertical distance falls to about 5.11 eV.", "The gap of these bands, 0.91 eV, is well under HSE06's with spin–orbit coupling, 2.02, so their edges may be other states than the real ones, or have other shapes."], "on_the_method": {"known_error": "We have no test on bands as narrow as its holes', whose masses depend strongly on the functional, and whose real carriers often hop as small polarons."}}, "run_times": {"this_property": ["r²SCAN single point with band energies, 4 runs (8 atoms, 245 k-points): from 6 s (bands at 1 k-point) to 12 s (bands at 68 k-points) on 4 vCPUs (AMD EPYC), summing to 37 s.", "r²SCAN single point with band energies, 3 runs (8 atoms, 245 k-points): from 6 s (bands at 292 k-points) to 14 s (bands at 320 k-points) on 16 vCPUs (AMD EPYC), summing to 31 s.", "BoltzTraP2, band interpolation and Boltzmann transport (8 atoms, 3 bands, 447 irreducible k-points): 48 s on 4 vCPUs (AMD EPYC).", "Together these used 14 vCPU-minutes."]}}